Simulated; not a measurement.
{"formula": "La2B3C2", "space_group": "Cmmm", "property": "electric field gradients and quadrupole couplings", "method": {"name": "r²SCAN", "program": "dft", "known_error": "In our tests on 74 crystals, 83 quadrupole couplings of various elements lay typically 10% from the measured ones, and within 25% four times in five, though small ones can be far off."}, "notes": ["The gradients are for atoms at rest. Vzz is the tensor's principal value of largest size. A coupling is the size of eQVzz/h, for the isotope's tabulated quadrupole moment Q (Stone, IAEA, INDC(NDS)-0833, 2021). A site's number counts its element's sites in the structure's order."], "caution": "Some of these results are doubtful; see the notes after them.", "structure": {"cell": {"a": 3.577, "b": 13.728, "c": 4.012}, "sites": [["La", "4i", 0, 0.131, 0], ["B", "2c", 0.5, 0, 0.5], ["B", "4j", 0, 0.2841, 0.5], ["C", "4j", 0, 0.3952, 0.5]], "relaxed_in": "r²SCAN", "starting_structure": "a calculated one, made by putting other elements into a structure from the Materials Project or the Crystallography Open Database and relaxing it with the learned potential PET-OMat"}, "values": {"sites": {"La": {"Vzz_1e21_V_per_m2": 17.3, "asymmetry": 0.81, "isotope": "139La", "quadrupole_coupling_size_MHz": 86.3, "highest_NQR_line_MHz": 17.2}, "B1": {"Vzz_1e21_V_per_m2": -2.58, "asymmetry": 0.04, "Vzz_axis": "along b (towards a neighbouring C)", "isotope": "11B", "quadrupole_coupling_size_MHz": 2.53, "highest_NQR_line_MHz": 1.26}, "B2": {"Vzz_1e21_V_per_m2": -0.93, "asymmetry": 0.32, "Vzz_axis": "along b (towards a neighbouring C)", "isotope": "11B", "quadrupole_coupling_size_MHz": 0.917, "highest_NQR_line_MHz": 0.466}, "C": {"Vzz_1e21_V_per_m2": -1.22, "asymmetry": 0.6}}}, "ground_state": {"method": "r²SCAN", "program": "dft", "energy_above_hull_meV_per_atom": 45, "magnetic_order": "none"}, "notes_on_the_results": {"notes": ["By Löwdin's projections, B1's p orbital along the axis of Vzz holds 0.92 electrons, and the two across it 0.74 each on average; B2's p orbital along the axis of Vzz holds 0.82 electrons, and the two across it 0.80 each on average. These counts move charge from anions to cations, so they compare only between sites with like neighbours, and to about 0.03 electron. In our tests an imbalance of under 0.2 electron followed the gradient poorly.", "At La and C, a coarser mesh of k-points may change the gradient by up to a quarter, or by 0.04 × 10²¹ V/m² where it is small.", "Where the asymmetry is near 1, Vzz's sign and axis say little.", "The remaining notes are on the crystal's structure and ground state.", "Another structure of this formula, one from Alexandria in space group P2/m, lies 9 meV per atom below the crystal."]}, "run_times": {"this_property": ["r²SCAN single point with electric field gradients, 2 runs (7 atoms): 8 s (1,944 k-points) and 11 s (3,840 k-points) on 16 vCPUs (AMD EPYC).", "r²SCAN single point (7 atoms, 900 k-points): 15 s on 4 vCPUs (AMD EPYC).", "Together these used 6.1 vCPU-minutes."]}}